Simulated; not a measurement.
{"formula": "Ti2Ga3Al3", "space_group": "Pmmm", "property": "plasma frequency and Fermi velocity", "method": {"name": "r²SCAN", "program": "The DFT code and BoltzTraP2 26.3.1", "known_error": "In our tests on 28 metals, its plasma frequencies missed the measured ones by 13% in the median and were mostly too high, most of all in the magnets Fe and FeSn, at 1.7 and 2.6 times the measured."}, "notes": ["BoltzTraP2 interpolated the bands from 729 irreducible k-points. The sums over the Fermi surface are at 300 K, without spin–orbit coupling. The plasma frequency is Drude's, unscreened. All electrons are taken to have one mean free path λ, which isn't calculated. Correlations that make electrons heavier are left out."], "values": {"plasma_frequency_eV": 5.48, "rms_fermi_velocity_1e5_m_per_s": 5.7, "resistivity_times_mean_free_path_1e-16_ohm_m2": 10.7, "lowest_plasma_frequency_eV": 5.26, "highest_plasma_frequency_eV": 5.71, "resistivity_times_mean_free_path_along_best_axis_1e-16_ohm_m2": 10.4, "resistivity_times_mean_free_path_along_worst_axis_1e-16_ohm_m2": 11.2}, "structure": {"cell": {"a": 3.929, "b": 3.952, "c": 7.875}, "sites": [["Ti", "2q", 0, 0, 0.2439], ["Ga", "1b", 0.5, 0, 0], ["Ga", "2t", 0.5, 0.5, 0.257], ["Al", "1d", 0.5, 0, 0.5], ["Al", "1e", 0, 0.5, 0], ["Al", "1g", 0, 0.5, 0.5]], "relaxed_in": "r²SCAN", "starting_structure": "a calculated one from the Alexandria database"}, "ground_state": {"method": "r²SCAN", "program": "dft", "energy_above_hull_meV_per_atom": 57, "magnetic_order": "none"}, "notes_on_the_results": {"notes": ["The plasma frequency is 5.71 eV along c, 5.47 along a and 5.26 along b, with a root mean square of 5.48. On their own k-mesh, these sums have 0.54 states per eV and atom at the Fermi level.", "The resistivity times λ is 10.4 × 10⁻¹⁶ Ω m² along a, 10.5 along c and 11.2 along b, with a harmonic mean of 10.7."]}, "run_times": {"this_property": ["r²SCAN single point with band energies (8 atoms, 392 k-points, bands at 117 k-points): 12 s on 4 vCPUs (AMD EPYC).", "r²SCAN single point with band energies, 4 runs (8 atoms, 392 k-points): from 7 s (bands at 276 k-points) to 10 s (bands at 320 k-points) on 16 vCPUs (AMD EPYC), summing to 33 s.", "BoltzTraP2, band interpolation and Boltzmann transport, 3 runs (8 atoms, 5 bands): from 12 s (117 irreducible k-points) to 12 s (729 irreducible k-points) on 4 vCPUs (AMD EPYC), summing to 36 s.", "Together these used 12 vCPU-minutes."]}}